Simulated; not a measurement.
{"formula": "RhPt2Ga8", "space_group": "C2/m", "property": "optical response and colour of a metal", "method": {"name": "r²SCAN", "program": "dft", "known_error": "In our tests on 21 metals, its reflectance near 633 nm missed the measured one by 4 percentage points in the median, but by 19 to 28 in copper, TiN and AuAl₂, and in an earlier test by 38 in VN."}, "notes": ["The spectrum is that of independent particles, without local fields or spin–orbit coupling. The free electrons' damping isn't calculated, but taken as 0.1 eV. The transitions between bands are smeared by 0.1 eV, and their lifetimes, which would smooth peaks and dips, are left out.", "A reflectance is a flat surface's at normal incidence, and the colour is that of its mirror reflection in daylight. They and ε are means over polarisations. The film is free-standing and has that mean ε, and the sunlight is AM1.5G. The sphere is far smaller than the wavelength, and a value for a range is a mean over photon energy.", "The lowest plasmon is taken as the first energy at which ε₁ rises through zero with an ε₂ under 2, or under 5 if that zero is sharp. The strongest peak of energy loss can lie far higher. Over 8 eV ε₁ often grazes zero, so the plasmon can be many eV wide, and another zero could have counted. Its energy hasn't been tested against measurement."], "structure": {"cell": {"a": 19.13, "b": 3.174, "c": 6.079, "beta": 102.77}, "sites": [["Rh", "2a", 0, 0, 0], ["Pt", "4i", 0.3352, 0, 0.3513], ["Ga", "4i", 0.0975, 0, 0.3481], ["Ga", "4i", 0.1405, 0, 0.9639], ["Ga", "4i", 0.2752, 0, 0.7085], ["Ga", "4i", 0.4688, 0, 0.2889]], "relaxed_in": "r²SCAN", "starting_structure": "a calculated one from the Alexandria database"}, "values": {"unscreened_plasma_energy_of_free_electrons_eV": 4.65, "least_unscreened_plasma_energy_over_polarisations_eV": 4.15, "polarisation_of_plasmon_and_onset": "in the direction in which the crystal conducts best", "lowest_plasmon_eV": 15.01, "interband_onset_eV": null, "reflectance_percent": {"450 nm": 53, "550 nm": 56, "633 nm": 57, "650 nm": 58}, "permittivity_at_633_nm": {"ε1": -1.8, "ε2": 22}, "interband_ε2": {"0.5 eV": 101, "0.75 eV": 57, "1 eV": 39, "1.25 eV": 32, "1.5 eV": 26, "2 eV": 22, "3 eV": 18, "5 eV": 9.3}, "plasmonic_quality_−ε1/ε2_at_633_nm": 0.08, "colour_CIELAB": {"L*": 79, "a*": 0, "b*": 2, "C*": 2}, "sunlight_absorbed_by_an_opaque_piece_percent": 37, "daylight_through_a_10_nm_film_percent": 21, "width_of_hyperbolic_range_eV": 0.0, "absorption_of_a_small_sphere_in_water_um2_per_um3": {"400 to 700 nm": 14, "700 to 1350 nm": 4.6}, "mean_interband_ε2_from_800_to_2500_nm": 46}, "ground_state": {"method": "r²SCAN", "program": "dft", "energy_above_hull_meV_per_atom": 87, "magnetic_order": "none"}, "notes_on_the_results": {"notes": ["The free electrons' plasma energy is 4.65 eV (5.3 at 33° from a, 4.4 at 20° from c and 4.1 along b). The plasmon is given for light polarised in the direction in which the crystal conducts best. With the transitions between bands, the lowest plasmon lies at 15.01 eV, where that polarisation's ε₁ rises through zero and ε₂, with the free electrons' part, is 0.78.", "For light polarised in the direction in which the crystal conducts best, the ε₂ of the transitions between bands is already over 1 at 0.3 eV, the lowest energy that is looked at, so no onset is given. A clear window, in which it stays under 1 just above the plasmon, is looked for only where the plasmon lies under 5 eV.", "At 633 nm, by axis, ε is −5.9 + 18i perpendicular to the bc plane, −0.27 + 25i along b and 0.67 + 22i along c. Depending on the polarisation, the reflectance runs from 56 to 58%, a contrast of 3 points by the unrounded values.", "The absorption of a small sphere of it in water has no strong, clear peak between 0.5 and 5 eV, but rises to 57 μm² per μm³ by 5 eV. The sphere's plasmon needs ε₁ near −3.5 and a small ε₂.", "From 2.40 eV to 3.06 eV, ε₁ is negative for one polarisation and positive for another, and that is the widest of several such stretches. But to count as hyperbolic it has to be larger in size than ε₂ in both, and no such range is 0.05 eV wide. Within that stretch it comes nearest at 2.92 eV, where ε is −3.9 + 17i at 42° from a and 1.3 + 17i at 29° from c."]}, "run_times": {"this_property": ["r²SCAN single point with independent-particle optics (11 atoms, 405 k-points, 149 bands, k·p interpolation between the k-points): 71 s on 16 vCPUs (AMD EPYC)."]}}